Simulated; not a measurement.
{"formula": "DyMnSi", "space_group": "Pnma", "property": "relaxed structure and formation energy", "method": {"name": "r²SCAN", "program": "our DFT code", "known_error": "On magnetic metals in our tests, it missed measured formation enthalpies by 0.08 eV per atom and volumes by 2% on average. Its competing phases and elements may have used one too. Put on one zero, their energies agreed within 0.13 meV per atom in nine of ten, but about one magnetic run in fifty ended in another state."}, "notes": ["A learned potential took the relaxation's first steps, and DFT finished it. No distortion of lower symmetry was looked for, except any that an order of spins or orbitals brings, so the crystal may be unstable against one.", "The hull is built from a list of measured and predicted phases of these elements, in the same method. Most of those were relaxed by a learned potential and then loosely by DFT, which in a few left the potential's cell as it was.", "The states at the Fermi level are averaged over about 0.1 eV.", "Dy is calculated as trivalent, with its 4f electrons held in the core, so their moment and levels are left out. Its PAW file is pslibrary's, regenerated with an added f projector that was set by agreement with VASP.", "Holding 4f in the core leaves false steps in formation energy from one lanthanide to the next. The energy above the hull mostly cancels these steps. A frozen 4f shell overstates the lanthanides' contraction. In our r²SCAN tests against measured cells, insulators' volumes were typically 2% too large with Pr or Nd and 1 to 2% too small with Dy to Tm, against 0.5% too large with Y, La or Lu.", "A non-collinear magnetic order, of which none was calculated, may be lower.", "r²SCAN can give a metal moments that are too large, or that the real one lacks, and can choose the wrong order.", "r²SCAN's large moments on Mn made several metals' volumes over 5% too large in our tests."], "caution": "Some of these results are doubtful; see the notes after them.", "values": {"formation_energy_eV_per_atom": -0.668, "band_gap_eV": 0.0, "states_at_fermi_level_per_eV_per_atom": 0.73, "unenhanced_sommerfeld_coefficient_mJ_per_K2_per_mol_of_atoms": 1.71, "density_g_per_cm3": 7.16, "volume_Å3_per_atom": 18.97, "magnetic_order_without_4f_moments": "antiferromagnetic", "kind_of_order_is_decided_in_this_method": true, "net_moment_without_4f_moments_μB_per_formula_unit": 0.0, "dimensions_of_bonding": 3, "is_polar": false, "nearest_neighbours_Å": {"Mn–Si": 2.54, "Dy–Si": 2.97}, "neighbours": {"Dy": "5 Si (4 at 2.97 and 1 at 2.99 Å), 6 Mn at 3.09 to 3.27 Å and 4 Dy (2 at 3.59 and 2 at 3.63 Å)", "Mn": "4 Si (2 at 2.54, 1 at 2.58 and 1 at 2.73 Å), 2 Mn at 3.06 Å and 6 Dy at 3.09 to 3.27 Å", "Si": "4 Mn (2 at 2.54, 1 at 2.58 and 1 at 2.73 Å) and 5 Dy (4 at 2.97 and 1 at 2.99 Å)"}, "lowest_mixture_of_other_formulas": [{"formula": "Dy3Mn2Si3", "space_group": "Cmcm", "share_of_atoms": 0.889, "formation_energy_eV_per_atom": -0.747, "structure_is_by_analogy": true}, {"formula": "Mn", "share_of_atoms": 0.111}], "energy_above_that_mixture_meV_per_atom": -4}, "structure": {"cell": {"a": 6.964, "b": 4.121, "c": 7.931}, "sites": [["Dy", "4c", 0.0171, 0.25, 0.1844], ["Mn", "4c", 0.1456, 0.25, 0.5626], ["Si", "4c", 0.2796, 0.25, 0.8865]], "relaxed_in": "r²SCAN", "before_relaxation": {"source": "a calculated one from the Materials Project", "space_group": "Pnma", "cell": {"a": 6.987, "b": 4.1, "c": 7.55}, "sites": [["Dy", "4c", 0.0076, 0.25, 0.186], ["Mn", "4c", 0.1378, 0.25, 0.5588], ["Si", "4c", 0.2891, 0.25, 0.8899]]}}, "measured": ["The measured ordered moment of its Dy atoms is 9.1 ± 0.2 μB, at 2 K, by neutron diffraction, on a powder (Welter et al., Journal of Magnetism and Magnetic Materials, 1999). The calculation holds the 4f electrons of Dy in the core, and so leaves out their moments.", "The measured ordered moment of its Mn atoms is 3.2 ± 0.1 μB, at 2 K, by neutron diffraction, on a powder (Welter et al., Journal of Magnetism and Magnetic Materials, 1999). The order that was measured isn't listed here, so this moment says nothing for or against the calculated order.", "The measured Néel temperature of its Mn atoms is 400 K, by susceptibility and neutron diffraction, on a powder (Welter et al., Journal of Magnetism and Magnetic Materials, 1999).", "An ordered moment that is measured by neutrons includes the orbital part, and in an antiferromagnet is lowered by zero-point fluctuations of the spins, while a calculated one is the spin within a sphere."], "notes_on_the_results": {"notes": ["The formation energy is relative to hcp Dy (taken without spin, though weak 5d moments would lower it by about 20 meV per atom), antiferromagnetic δ-Mn (lower in r²SCAN than its usual form) and diamond Si.", "Learned potentials relaxed some other structures of this formula and put them higher, and DFT didn't calculate them, so one may still be lower. The nearest is in space group P4/nmm, and is estimated to lie about 35 meV per atom higher.", "The relaxed crystal is itself among the listed phases, one from the Materials Project, and the Materials Project or the COD lists a sample in its space group."]}, "run_times": {"relaxation_and_ground_state": ["The learned potential PET-OMat, first guess at the structure, which DFT may not use (12 atoms): 11 s on 4 vCPUs (AMD EPYC).", "Our DFT code, r²SCAN single point, 17 runs (spin-polarised): from 7 s (12 atoms, 54 k-points) to 80 s (12 atoms, 400 k-points) on 4 vCPUs, summing to 12 min.", "Our DFT code, r²SCAN relaxation, 4 runs (12 atoms, spin-polarised): from 34 s (168 k-points, 3 steps) to 6.7 min (200 k-points, 11 steps) on 4 vCPUs, summing to 11 min.", "Our DFT code, r²SCAN single point with band energies (12 atoms, 400 k-points, bands at 184 k-points, spin-polarised): 2.6 min on 4 vCPUs (Intel Xeon 6975P-C).", "Together these used 1.7 vCPU-hours."]}}